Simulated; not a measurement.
{"material": "amorphous Si₆₆Al₁₆La₉Mg₉ oxynitride with 26% N", "family": "silicate glasses and oxynitrides", "design": {"base": "Si", "second": "La", "second_percent": 9, "third": "Mg", "third_percent": 9, "fourth": "Al", "fourth_percent": 16, "nitrogen": 26}, "nominal_atomic_percent": {"Al": 6.2, "La": 3.49, "Mg": 3.49, "N": 15.92, "O": 45.31, "Si": 25.58}, "method": "One cell of this glass, which learned potentials quenched from the melt and DFT then relaxed. One cell's values scatter about the glass's. Springs kept the hot anions from pairing. So fast a quench leaves more disorder than a real glass has, and the composition may really crystallise or unmix. VASP then calculated the cells in r²SCAN+rVV10 at one k-point, without spin. A cell counts as relaxed if no force is over 0.15 eV/Å. A learned potential proposes how the ions follow a strain or a field, and directions in which it slides are pinned. That can leave one cell's modulus a fifth too high. The moduli are Voigt's averages, an upper bound. Neighbours are counted within 1.32 times the cation's usual distance to its three nearest anions, and their means are over the cations. The mean bond length averages each kind of bond's median. The formation energy is from the elements' crystals and molecules, whose runs had their own cutoff and k-meshes, with no correction. The electrons' responses are plain r²SCAN's. The spectrum is of independent electrons on a finer mesh, with the empty bands raised by HSE06's shift. Tauc's line is fitted where α is 30,000 to 200,000 per cm, and no gap is given where it ends well below the cells' lowest transitions. The index is at 633 nm, from ε∞ in a finite field, with that spectrum's dispersion.", "check_against_measurements": {"summary": "Against measurements on dense films and bulk glasses of oxides and oxynitrides, this method's mean error, and its root-mean-square error in a change, were: density 1% low and 5% (45 cases); Young's modulus 18% low and 21% (29 cases); index 1% high and 3% (34 cases); dielectric constant κ 3% low and 37% (76 cases); Tauc gap 13% low and 23% (31 cases, and 1 with no value). Over amorphous materials of all sorts, they were 1% high and 2% for 50 bond lengths, and 1% high and 13% for 53 coordination numbers. No formation energy or thermal conductivity was compared.", "properties": {"density": {"bar": "met", "least_change_taken_as_resolved": "12%"}, "Young's modulus": {"bar": "missed, with an error in a change of 21% (23% among films), against a bar of 11% and 64% for predicting no change", "least_change_taken_as_resolved": "26%"}, "refractive index": {"bar": "missed, with an error in a change of 4.1% among films, against a bar of 3.5% and 19% for predicting no change", "least_change_taken_as_resolved": "7%"}, "dielectric constant κ": {"bar": "missed, with an error in a change of 37% (45% among films), against a bar of 15% and 90% for predicting no change", "least_change_taken_as_resolved": "57%"}, "Tauc gap": {"bar": "missed, with an error in a change of 23%, against a bar of 9% and 39% for predicting no change", "least_change_taken_as_resolved": "26%"}, "mean bond length": {"bar": "missed, with an error in a change of 2.7% among films, against a bar of 2% and 22% for predicting no change", "least_change_taken_as_resolved": "4%"}, "mean coordination number": {"bar": "missed, with an error in a change of 13% (15% among films), against a bar of 10% and 69% for predicting no change", "least_change_taken_as_resolved": "17%"}}}, "atoms_in_the_cell": {"Al": 6, "La": 4, "Mg": 3, "N": 16, "O": 44, "Si": 25}, "density_g_per_cm3": 3.295, "youngs_modulus_gpa": 126.823, "mean_coordination": 4.605, "mean_bond_length_angstrom": 1.914, "formation_energy_ev_per_atom": -2.523, "bulk_modulus_gpa": 95.903, "shear_modulus_gpa": 49.556, "failures": [], "structure_from_the_learned_potential": {"cubic_cell_side_angstrom": 10.716, "positions_angstrom": {"Al": [[8.814, 7.737, 1.81], [3.737, 1.401, 4.115], [10.321, 10.6, 1.323], [7.727, 8.765, 4.597], [3.316, 6.393, 1.767], [10.083, 2.916, 1.245]], "La": [[6.766, 10.352, 10.343], [0.42, 2.276, 7.246], [7.787, 3.622, 8.7], [4.641, 9.644, 6.676]], "Mg": [[2.487, 0.114, 10.045], [7.616, 4.265, 5.611], [4.816, 3.986, 2.767]], "N": [[2.014, 0.865, 3.992], [1.103, 3.543, 4.609], [0.004, 1.493, 2.209], [7.368, 7.474, 3.118], [7.302, 8.704, 6.472], [6.325, 5.366, 10.09], [7.388, 7.879, 0.56], [3.346, 5.79, 10.657], [10.295, 8.805, 1.835], [6.717, 4.517, 3.647], [9.58, 3.844, 6.515], [4.001, 3.161, 4.477], [0.978, 8.756, 4.255], [3.122, 5.241, 5.904], [0.539, 6.168, 5.767], [5.207, 6.428, 2.079]], "O": [[6.195, 2.365, 2.165], [2.355, 7.88, 1.923], [8.73, 9.965, 8.665], [3.553, 9.424, 4.15], [0.533, 10.673, 10.466], [7.852, 2.221, 4.282], [8.568, 3.353, 1.928], [4.649, 0.626, 2.905], [0.435, 4.195, 1.847], [2.497, 1.783, 9.234], [8.948, 0.222, 0.205], [6.329, 10.604, 8.058], [4.676, 1.066, 5.656], [1.909, 4.17, 8.825], [2.657, 9.517, 8.552], [7.489, 5.81, 6.875], [5.192, 7.075, 7.12], [4.498, 3.829, 9.069], [6.788, 2.221, 10.29], [9.571, 1.775, 8.885], [8.429, 10.298, 3.938], [9.258, 7.867, 4.942], [0.545, 6.544, 3.034], [5.365, 9.149, 1.857], [4.685, 3.637, 0.806], [2.17, 10.268, 6.205], [9.762, 3.862, 10.409], [0.52, 8.416, 6.901], [4.728, 0.895, 0.227], [3.048, 7.623, 6.06], [10.26, 1.352, 4.921], [0.314, 10.707, 8.03], [2.104, 6.566, 8.198], [6.081, 3.287, 6.561], [6.925, 7.719, 8.789], [0.654, 6.044, 10.3], [5.974, 9.436, 4.429], [3.054, 5.099, 3.059], [9.553, 4.921, 4.001], [8.792, 6.125, 9.642], [8.284, 0.57, 6.365], [3.392, 2.748, 7.062], [9.406, 6.011, 1.421], [5.343, 6.517, 4.709]], "Si": [[3.143, 3.081, 8.634], [7.738, 10.098, 7.354], [6.875, 7.225, 7.223], [9.913, 5.452, 10.594], [7.272, 6.713, 10.011], [2.706, 4.298, 4.485], [4.697, 2.684, 6.047], [6.218, 7.756, 1.786], [8.672, 0.889, 4.802], [7.417, 3.119, 2.964], [6.284, 6.105, 3.443], [9.914, 0.254, 9.414], [10.36, 5.303, 2.647], [0.034, 7.823, 5.414], [4.921, 9.839, 3.299], [1.996, 6.392, 6.594], [2.056, 9.991, 4.572], [1.412, 9.628, 7.531], [10.501, 4.624, 5.348], [0.654, 1.856, 3.764], [4.766, 4.851, 10.341], [0.903, 8.088, 2.644], [2.05, 5.662, 9.55], [4.287, 6.505, 5.889], [5.558, 2.219, 0.624]]}}, "structure_relaxed_by_dft": {"cubic_cell_side_angstrom": 10.685, "positions_angstrom": {"Al": [[8.796, 7.722, 1.815], [3.732, 1.398, 4.101], [10.31, 10.572, 1.314], [7.693, 8.739, 4.58], [3.306, 6.37, 1.772], [10.071, 2.915, 1.224]], "La": [[6.748, 10.296, 10.31], [0.449, 2.227, 7.2], [7.788, 3.595, 8.661], [4.626, 9.598, 6.638]], "Mg": [[2.586, 0.167, 10.064], [7.603, 4.245, 5.579], [4.795, 3.988, 2.744]], "N": [[2.006, 0.871, 3.982], [1.09, 3.523, 4.606], [0.005, 1.494, 2.197], [7.355, 7.443, 3.114], [7.249, 8.678, 6.451], [6.336, 5.332, 10.084], [7.371, 7.86, 0.565], [3.354, 5.788, 10.634], [10.278, 8.78, 1.82], [6.693, 4.488, 3.63], [9.547, 3.802, 6.515], [3.998, 3.164, 4.459], [0.968, 8.731, 4.261], [3.089, 5.232, 5.895], [0.521, 6.145, 5.773], [5.193, 6.392, 2.085]], "O": [[6.178, 2.34, 2.126], [2.359, 7.858, 1.944], [8.695, 9.923, 8.643], [3.539, 9.415, 4.151], [0.559, 10.663, 10.434], [7.831, 2.211, 4.252], [8.549, 3.356, 1.901], [4.63, 0.626, 2.876], [0.446, 4.193, 1.849], [2.449, 1.789, 9.144], [8.921, 0.21, 0.206], [6.293, 10.571, 8.044], [4.679, 1.062, 5.633], [1.904, 4.197, 8.791], [2.682, 9.506, 8.553], [7.47, 5.789, 6.854], [5.164, 7.029, 7.125], [4.484, 3.834, 9.026], [6.724, 2.169, 10.225], [9.538, 1.766, 8.848], [8.388, 10.262, 3.901], [9.215, 7.86, 4.963], [0.518, 6.53, 3.059], [5.34, 9.114, 1.835], [4.643, 3.61, 0.792], [2.149, 10.263, 6.206], [9.762, 3.864, 10.362], [0.57, 8.358, 6.903], [4.63, 0.873, 0.199], [3.052, 7.617, 6.03], [10.228, 1.323, 4.902], [0.293, 10.647, 8.007], [2.139, 6.595, 8.19], [6.086, 3.274, 6.537], [6.884, 7.706, 8.775], [0.669, 6.061, 10.282], [5.954, 9.392, 4.398], [3.03, 5.081, 3.045], [9.506, 4.901, 4.013], [8.79, 6.139, 9.601], [8.247, 0.567, 6.342], [3.38, 2.764, 7.016], [9.37, 5.994, 1.418], [5.337, 6.49, 4.714]], "Si": [[3.124, 3.098, 8.586], [7.701, 10.064, 7.334], [6.843, 7.201, 7.21], [9.9, 5.455, 10.559], [7.266, 6.693, 9.984], [2.688, 4.288, 4.477], [4.696, 2.681, 6.019], [6.196, 7.719, 1.783], [8.639, 0.879, 4.778], [7.391, 3.104, 2.93], [6.278, 6.081, 3.446], [9.891, 0.248, 9.392], [10.315, 5.282, 2.652], [0.027, 7.797, 5.415], [4.895, 9.808, 3.278], [1.978, 6.407, 6.589], [2.037, 9.974, 4.573], [1.43, 9.596, 7.541], [10.466, 4.6, 5.356], [0.647, 1.855, 3.745], [4.764, 4.84, 10.309], [0.897, 8.064, 2.648], [2.063, 5.68, 9.529], [4.269, 6.467, 5.883], [5.5, 2.185, 0.6]]}}, "run_times": ["melt and quench on the learned potential PET-MAD-S 1.6 (with VASP's single points, to correct its pressure), 6 runs (98 to 103 atoms): 2,810 to 8,972 s each on 4 vCPUs (AMD EPYC, Intel Xeon).", "r²SCAN+rVV10 relaxation in VASP, 6 runs (98 to 103 atoms): 260 to 1,306 s each on 16 vCPUs (AMD EPYC, Intel Xeon).", "r²SCAN response to a field in VASP, 4 runs (98 to 101 atoms): 1,227 to 3,564 s each on 16 vCPUs (AMD EPYC, Intel Xeon).", "r²SCAN+rVV10 force constants in VASP, 4 runs (98 to 101 atoms): 428 to 795 s each on 16 vCPUs (AMD EPYC, Intel Xeon).", "r²SCAN+rVV10 elastic constants in VASP, 6 runs (98 to 103 atoms): 665 to 1,796 s each on 16 vCPUs (AMD EPYC, Intel Xeon).", "HSE06 levels in VASP, 4 runs (98 to 101 atoms): 183 to 352 s each on 16 vCPUs (AMD EPYC).", "r²SCAN optical spectrum in VASP, 4 runs (98 to 101 atoms): 419 to 777 s each on 16 vCPUs (AMD EPYC, Intel Xeon)."]}